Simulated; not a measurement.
{"formula": "Ca2NiSn6", "space_group": "Amm2", "property": "surface energy and work function", "of": {"face": "(0 0 1)", "terminations": ["2 Sn, with 2 Sn at 2.90 Å and Ni at 4.15 Å beneath it as cut", "Ca, with Sn at 0.95 Å beneath it as cut"]}, "method": {"name": "r²SCAN on a slab", "program": "dft", "known_error": "In our r²SCAN tests, work functions were 0.2 eV too low on average and up to 0.7 (37 faces of 16 crystals), and five elements' mean surface energies within 21% of measurement; compounds' are untested."}, "notes": ["The surface stress is rough: in our test on one face of a metal, it went from 0.8 to 1.9 N/m with the mesh and the thickness.", "The cut breaks 20.3 Ca–Sn (3.39 to 3.40 Å) bonds per nm², for the two new faces together.", "The slab's two sides differ, so its energy and stress are their means, and any pair of numbers is in the order of the terminations.", "The slab is bare and stoichiometric. A learned potential (PET-OMat) chose its cut and starting positions, from which r²SCAN relaxed it, with its middle held. A reconstruction may have been missed, and no other thickness was tried.", "The values leave out spin–orbit coupling.", "The remaining notes are on the crystal's structure and ground state.", "r²SCAN puts grey tin, the reference for Sn, about 0.1 eV per atom too far below white tin, the metal (against the real difference in Mehl et al., arXiv:2010.07168). So a metal's formation energy can be about 0.1 eV too high for each Sn atom, as our fit to measured intermetallics also finds, with a wide scatter. That changes its energy above the hull only where elemental Sn is a competing phase."], "structure": {"cell": {"a": 4.456, "b": 4.415, "c": 23.9}, "sites": [["Ca", "2a", 0, 0, 0], ["Ca", "2a", 0, 0, 0.3387], ["Ni", "2b", 0.5, 0, 0.5576], ["Sn", "2a", 0, 0, 0.6097], ["Sn", "2a", 0, 0, 0.7307], ["Sn", "2b", 0.5, 0, 0.1102], ["Sn", "2b", 0.5, 0, 0.2319], ["Sn", "2b", 0.5, 0, 0.454], ["Sn", "2b", 0.5, 0, 0.8785]], "relaxed_in": "r²SCAN", "starting_structure": "a calculated one from the Alexandria database", "slab": {"atoms": 9, "thickness_A": 12.0, "surface_cell": {"a": 4.41, "b": 4.46, "gamma": 90.0}}}, "values": {"mean_surface_energy_J_per_m2": 0.46, "work_function_eV": [4.46, 2.48], "mean_tensile_surface_stress_averaged_over_directions_N_per_m": 0.1, "outer_atoms_move_out_from_slab_middle_A": [{"Sn": 0.01}, {"Ca": -0.36}]}, "ground_state": {"method": "r²SCAN", "program": "dft", "energy_above_hull_meV_per_atom": 42, "magnetic_order": "none"}, "run_times": {"this_property": ["The learned potential PET-OMat, first guess at the structure, which DFT may not use (9 atoms): 8 s on 4 vCPUs (AMD EPYC).", "The learned potential PET-OMat, screening and relaxations of candidate slabs, 3 runs (at most 112 atoms): from 33 s (1 face) to 4.9 min (14 faces) on 16 vCPUs (AMD EPYC), summing to 6.5 min.", "r²SCAN relaxation in a fixed cell, 5 runs (cell with vacuum): from 11 s (9 atoms, 81 k-points, 5 steps) to 5.7 min (54 atoms, 18 k-points, 8 steps) on 16 vCPUs, summing to 13 min.", "r²SCAN single point (9 atoms, 169 k-points, cell with vacuum): 37 s on 4 vCPUs (AMD EPYC).", "r²SCAN single point, 8 runs: from 24 s (9 atoms, 1,014 k-points) to 4.9 min (54 atoms, 39 k-points, cell with vacuum) on 16 vCPUs, summing to 13 min.", "Together these used 8.6 vCPU-hours.", "These runs were for 5 cuts of its faces together."]}}